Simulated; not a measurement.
{"formula": "NaV2O5", "space_group": "Pmmn", "property": "relaxed structure and ground state", "method": {"name": "RPBE", "program": "dft", "in_general": "The crystal is relaxed with density functional theory in a plane-wave PAW code, using RPBE, a GGA functional, with spin. DFT starts from a learned potential's guess (PET-MAD or PET-OMat) where that lies near the starting structure, and from the starting structure too where the guess goes far. A few collinear magnetic orders are tried wherever a moment survives, and the relaxation keeps the starting symmetry unless such an order lowers it. All this is at 0 K, for perfectly ordered crystals, without zero-point energy, spin–orbit coupling, a Hubbard U or long-range dispersion forces."}, "values": {"volume_Å3_per_atom": 13.88, "density_g_per_cm3": 3.06, "formation_energy_eV_per_atom": -2.25, "band_gap_eV": 0.71, "least_direct_gap_eV": 0.75, "magnetic_order": "antiferromagnetic", "net_spin_moment_μB_per_formula_unit": 0.0, "largest_atomic_spin_moment_μB": 0.33}, "structure": {"origin_choice": 2, "cell": {"a": 3.626, "b": 11.478, "c": 5.337}, "sites": [["Na", "2a", 0.25, 0.25, 0.1196], ["V", "4e", 0.25, 0.6012, 0.4101], ["O", "2b", 0.25, 0.75, 0.5397], ["O", "4e", 0.25, 0.0717, 0.4786], ["O", "4e", 0.25, 0.6214, 0.1092]], "relaxed_in": "RPBE", "starting_structure": "a measured one from the Crystallography Open Database", "before_relaxation": {"space_group": "Pmmn", "origin_choice": 2, "cell": {"a": 3.61, "b": 11.311, "c": 4.8}, "sites": [["Na", "2a", 0.25, 0.25, 0.1408], ["V", "4e", 0.25, 0.5979, 0.3922], ["O", "2b", 0.25, 0.75, 0.5195], ["O", "4e", 0.25, 0.073, 0.4877], ["O", "4e", 0.25, 0.6145, 0.058]]}}, "measured": ["Measured at 295 K: a = 3.610 Å, b = 11.311 Å and c = 4.800 Å (Meetsma et al., Acta Crystallographica C, 1998; COD 2007864). The relaxed volume is 13.3% larger. In the measured cell, the relaxed fractional coordinates put every atom within 0.26 Å of its measured place."], "notes_on_the_results": {"notes": ["Relaxed NaV₂O₅: space group Pmmn, 16 atoms in the primitive cell, 13.88 Å³ per atom, 3.06 g/cm³", "Neighbours: Na has 8 O (2 at 2.57, 4 at 2.64 and 2 at 2.80 Å). V has 5 O (1 at 1.62 and 4 at 1.84 to 2.02 Å) [VO₅ square pyramid]. O1 has 2 V at 1.84 Å (136° apart) and 2 Na at 2.57 Å. O2 has 3 V (2 at 1.94 and 1 at 2.02 Å) and 1 Na at 2.80 Å. O3 has 1 V at 1.62 Å and 2 Na at 2.64 Å. The shortest V–V distance is 3.10 Å, Na–V 3.54 Å and Na–Na 3.63 Å.", "Formation energy: −2.250 eV per atom, from bcc Na (space group Im-3m), bcc V (space group Im-3m) and O₂ molecules.", "Magnetism: antiferromagnetic, with no net moment. Spins are opposed in half of the V–V pairs at 3.10 Å and in none at 3.41 Å. The spins form (101) layers 1.0 to 2.0 Å apart, two up and two down. The moments within atomic spheres, whose radii are about 0.4 of each atom's shortest bond and so grow with it, are V ±0.33, O1 ±0.06, O3 ±0.04 μB.", "This is the lowest state found from 20 collinear starts. On the structure relaxed from parallel spins, rougher runs with fewer k-points give the states these energies in meV per V, by the share of V–V pairs that are opposed: this order (half at 3.11 Å, none at 3.41 Å, all at 3.63 Å, half at 5.30 Å and all at 5.34 Å), −12.5; half at 3.11 Å, none at 3.41 Å, all at 3.63 Å, half at 5.30 Å and none at 5.34 Å, −12.5; parallel, 0; none at 3.11 Å, none at 3.41 Å, none at 3.63 Å, all at 5.30 Å and all at 5.34 Å, 0.0; all at 3.11 Å, none at 3.41 Å, none at 3.63 Å, all at 5.30 Å and none at 5.34 Å, +5.2. With each relaxed and with the full k-points, this state lies 13.8 meV per V below parallel spins. The list leaves out further states, from +5.2 up.", "Band gap (RPBE): 0.71 eV, indirect. The least direct gap is 0.75 eV. That is in the zone of the magnetic cell, which is twice as large as the crystal's primitive cell and folds its bands."]}, "run_times": {"this_calculation": ["RPBE single point, 21 runs: from 2 s (16 atoms, 60 k-points, light settings) to 25 s (16 atoms, 100 k-points, spin-polarised, light settings) on 4 vCPUs (AMD EPYC), summing to 5.1 min.", "RPBE single point, 8 runs (32 atoms, spin-polarised): from 6 s to 97 s (both of those: 32 k-points, light settings) on 16 vCPUs (AMD EPYC), summing to 4.7 min.", "RPBE relaxation, 3 runs (spin-polarised): from 18 s (16 atoms, 80 k-points, 2 steps) to 43 s (32 atoms, 48 k-points, 6 steps) on 16 vCPUs (AMD EPYC), summing to 93 s.", "RPBE single point with band energies, 2 runs (32 atoms, 96 k-points, spin-polarised): 26 s (bands at 63 k-points) and 39 s (bands at 120 k-points) on 16 vCPUs (AMD EPYC).", "Together these used 2.3 vCPU-hours."]}}